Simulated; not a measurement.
{"formula": "In2S3", "space_group": "Cmc2_1", "property": "electric field gradients and quadrupole couplings", "method": {"name": "r²SCAN+rVV10", "program": "dft", "known_error": "In our tests on 74 crystals, 83 quadrupole couplings of various elements lay typically 10% from the measured ones, and within 25% four times in five, though small ones can be far off."}, "notes": ["The gradients are for atoms at rest. Vzz is the tensor's principal value of largest size. A coupling is the size of eQVzz/h, for the isotope's tabulated quadrupole moment Q (Stone, IAEA, INDC(NDS)-0833, 2021). A site's number counts its element's sites in the structure's order.", "Spin–orbit coupling is left out, which can move the gradients at and beside In. In our tests it moved some heavy elements' by next to nothing, and Bi's in Bi₂Se₃ by over half.", "The remaining notes are on the crystal's structure and ground state.", "The gap in r²SCAN+rVV10 is typically 20 to 30% too narrow, by our tests."], "caution": "Some of these results are doubtful; see the notes after them.", "values": {"sites": {"In1": {"Vzz_1e21_V_per_m2": 9.97, "asymmetry": 0.55, "Vzz_axis": "along b", "isotope": "115In", "quadrupole_coupling_size_MHz": 186, "highest_NQR_line_MHz": 30.2}, "In2": {"Vzz_1e21_V_per_m2": 3.09, "asymmetry": 0.13, "Vzz_axis": "at 50° to its shortest bond (to S)", "isotope": "115In", "quadrupole_coupling_size_MHz": 57.7, "highest_NQR_line_MHz": 9.61}, "S1": {"Vzz_1e21_V_per_m2": -8.42, "asymmetry": 0.83, "isotope": "33S", "quadrupole_coupling_size_MHz": 14.1, "highest_NQR_line_MHz": 7.83}, "S2": {"Vzz_1e21_V_per_m2": -2.93, "asymmetry": 0.47, "isotope": "33S", "quadrupole_coupling_size_MHz": 4.92, "highest_NQR_line_MHz": 2.55}, "S3": {"Vzz_1e21_V_per_m2": -5.33, "asymmetry": 0.78, "isotope": "33S", "quadrupole_coupling_size_MHz": 8.94, "highest_NQR_line_MHz": 4.9}}}, "structure": {"cell": {"a": 3.947, "b": 18.92, "c": 6.377}, "sites": [["In", "4a", 0, 0.1125, 0], ["In", "4a", 0, 0.3326, 0.0503], ["S", "4a", 0, 0.1019, 0.3769], ["S", "4a", 0, 0.2262, 0.7887], ["S", "4a", 0, 0.4382, 0.3229]], "relaxed_in": "r²SCAN+rVV10", "starting_structure": "a calculated one from the Alexandria database"}, "ground_state": {"method": "r²SCAN+rVV10", "program": "dft", "energy_above_hull_meV_per_atom": 20, "magnetic_order": "none"}, "notes_on_the_results": {"notes": ["By Löwdin's projections, In1's p orbital along the axis of Vzz holds 0.46 electrons, and the two across it 0.52 each on average; In2's p orbital along the axis of Vzz holds 0.50 electrons, and the two across it 0.52 each on average. These counts move charge from anions to cations, so they compare only between sites with like neighbours, and to about 0.03 electron. In our tests an imbalance of under 0.2 electron followed the gradient poorly.", "Where the asymmetry is near 1, Vzz's sign and axis say little.", "The remaining notes are on the crystal's structure and ground state.", "The crystal lies 20 meV per atom above another structure of this formula, a measured one (COD 4000813) in space group I4_1/amd."]}, "run_times": {"this_property": ["r²SCAN+rVV10 single point with electric field gradients (10 atoms, 200 k-points): 33 s on 4 vCPUs (Intel Xeon).", "r²SCAN+rVV10 single point (10 atoms, 200 k-points): 42 s on 4 vCPUs (Intel Xeon).", "Together these used 5.0 vCPU-minutes."]}}